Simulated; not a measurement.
{"formula": "NiAu2(NH3)2(CN)4", "space_group": "C2/c", "property": "Mössbauer parameters", "of": {"nucleus": "197Au"}, "method": {"name": "r²SCAN+rVV10", "program": "dft", "known_error": "Those of linear gold(I) were 11 to 38% too small, and those of square-planar gold(III) up to 1.9 mm/s off, most of all where the measured one is near zero. These runs use the DFT code's usual PAW data, as the ground state did."}, "notes": ["The hyperfine field rests on the calculated magnetic order, leaves out its orbital and dipolar parts, which can be as large, and isn't given as a value. It has hardly been tested at this nucleus, and may be several times off.", "Spin–orbit coupling is left out, which can move the gradients at and beside Au. In our tests it moved some heavy elements' by next to nothing, and Bi's in Bi₂Se₃ by over half.", "The gradients are those of the magnetic state, whose order, uneven filling of the orbitals or slight distortion can give a site a gradient or an asymmetry that the structure's symmetry forbids.", "The line was fitted to shifts from −1.47 to +2.45 mm/s, so one outside that range may be further off.", "The remaining notes are on the crystal's structure and ground state.", "Without a U, the gap in r²SCAN+rVV10 of a compound with moments on an open d shell can be several times too narrow.", "With spin–orbit coupling a gap in r²SCAN+rVV10 is usually too narrow, so it needn't be nearer the real one than the gap without.", "r²SCAN+rVV10 can choose the wrong magnetic order, or give one to a crystal that really has none."], "caution": "The crystal's structure or ground state is in some doubt; see the notes after the results.", "values": {"sites": {"Au1": {"isomer_shift_mm_per_s": null, "quadrupole_splitting_mm_per_s": -8.6, "Vzz_1e21_V_per_m2": -80.3, "asymmetry": 0.24, "Vzz_axis": "towards a neighbouring C", "contact_hyperfine_field_T": null}, "Au2": {"isomer_shift_mm_per_s": null, "quadrupole_splitting_mm_per_s": -9.49, "Vzz_1e21_V_per_m2": -89.4, "asymmetry": 0.08, "Vzz_axis": "towards a neighbouring C", "contact_hyperfine_field_T": null}}}, "structure": {"cell": {"a": 17.546, "b": 10.155, "c": 6.017, "beta": 109.64}, "sites": [["Ni", "4c", 0.25, 0.25, 0], ["Au", "4a", 0, 0, 0], ["Au", "4e", 0, 0.289, 0.25], ["C", "8f", 0.0995, 0.2934, 0.5281], ["C", "8f", 0.1085, 0.0756, 0.0521], ["N", "8f", 0.1587, 0.2931, 0.6901], ["N", "8f", 0.1706, 0.1228, 0.0714], ["N", "8f", 0.2081, 0.3931, 0.1793], ["H", "8f", 0.1519, 0.4256, 0.0838], ["H", "8f", 0.2038, 0.353, 0.3294], ["H", "8f", 0.2447, 0.4733, 0.2281]], "relaxed_in": "r²SCAN+rVV10", "starting_structure": "a measured one from the Crystallography Open Database"}, "ground_state": {"method": "r²SCAN+rVV10", "program": "dft", "energy_above_hull_meV_per_atom": 177, "magnetic_order": "antiferromagnetic", "kind_of_order_is_decided_in_this_method": false}, "notes_on_the_results": {"notes": ["The parameters are for atoms at rest. Velocities are for the γ ray of 77.3 keV. The splitting has the sign of eQVzz, for the ground level's tabulated quadrupole moment Q of +547 mb (Stone, IAEA, INDC(NDS)-0833, 2021). A site's number counts its element's sites in the structure's order.", "At Au1 the isomer shift comes out as +3.80 mm/s.", "At Au1 the calculation gives a contact hyperfine field of size 10.0 T.", "At Au2 the isomer shift comes out as +4.16 mm/s.", "At Au2 the calculation gives a contact hyperfine field of zero.", "By Löwdin's projections in the DFT code, Au1's d orbitals hold 9.48 electrons, and dxy + dx²−y² − (dxz + dyz)/2 − dz² is +0.38, with z along the axis of Vzz; Au2's d orbitals hold 9.50 electrons, and dxy + dx²−y² − (dxz + dyz)/2 − dz² is +0.38, with z along the axis of Vzz. These counts move charge from anions to cations, so they compare only between sites with like neighbours, and to about 0.03 electron. A positive imbalance makes Vzz more positive, but uneven p orbitals, which aren't counted, often outweigh it.", "The isomer shift is against a source in Pt, from the density at the nucleus by a straight line that is fitted to the measured shifts of 12 sites. It misses those by nearly a fifth of their range, so the shift isn't given as a value.", "The remaining notes are on the crystal's structure and ground state.", "Its volume ends 5% smaller than in the measured structure from which it began.", "The magnetic order is undecided, since the lowest states are too close to rank with confidence.", "The gap depends on the order: in r²SCAN+rVV10 and on the same k-points, another state, with a net moment of 2.0 μB per formula unit, has a gap that is 0.06 eV narrower."]}, "run_times": {"this_property": ["r²SCAN+rVV10 single point with electric field gradients (38 atoms, 75 k-points, spin-polarised): 45 s on 16 vCPUs (Intel Xeon).", "r²SCAN+rVV10 single point (38 atoms, 75 k-points, spin-polarised): 84 s on 16 vCPUs (AMD EPYC).", "Together these used 34 vCPU-minutes."]}}